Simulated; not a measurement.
{"formula": "Ag2PdSn", "space_group": "F-43m", "property": "optical response and colour of a metal", "method": {"name": "r²SCAN", "program": "dft", "known_error": "In our tests on 21 metals, its reflectance near 633 nm missed the measured one by 4 percentage points in the median, but by 19 to 28 in copper, TiN and AuAl₂, and in an earlier test by 38 in VN."}, "notes": ["The spectrum is that of independent particles, without local fields or spin–orbit coupling. The free electrons' damping isn't calculated, but taken as 0.1 eV. The transitions between bands are smeared by 0.1 eV, and their lifetimes, which would smooth peaks and dips, are left out.", "A reflectance is a flat surface's at normal incidence, and the colour is that of its mirror reflection in daylight. They and ε are means over polarisations. The film is free-standing and has that mean ε, and the sunlight is AM1.5G. The sphere is far smaller than the wavelength, and a value for a range is a mean over photon energy. The dip is the lowest clear local minimum from 390 to 750 nm, and its place is only rough.", "r²SCAN puts the filled d bands of Ag too high, so any transitions from them begin too low, in a true metal by some tenths of an eV.", "The lowest plasmon is taken as the first energy at which ε₁ rises through zero with an ε₂ under 2, or under 5 if that zero is sharp. The strongest peak of energy loss can lie far higher."], "values": {"unscreened_plasma_energy_of_free_electrons_eV": 7.44, "lowest_plasmon_eV": 2.15, "interband_onset_eV": null, "width_of_clear_window_above_plasmon_eV": 0.0, "reflectance_percent": {"450 nm": 45, "550 nm": 21, "633 nm": 78, "650 nm": 82}, "permittivity_at_633_nm": {"ε1": -5.7, "ε2": 2.1}, "dip_in_reflectance": {"wavelength_nm": 570, "reflectance_percent": 17}, "interband_ε2": {"0.5 eV": 82, "0.75 eV": 21, "1 eV": 8.0, "1.25 eV": 4.3, "1.5 eV": 2.7, "2 eV": 1.3, "3 eV": 12, "5 eV": 6.1}, "plasmonic_quality_−ε1/ε2_at_633_nm": 2.8, "colour_CIELAB": {"L*": 66, "a*": 37, "b*": -11, "C*": 39}, "sunlight_absorbed_by_an_opaque_piece_percent": 28, "daylight_through_a_10_nm_film_percent": 63, "absorption_of_a_small_sphere_in_water_um2_per_um3": {"400 to 700 nm": 27, "700 to 1350 nm": 2.1}, "mean_interband_ε2_from_800_to_2500_nm": 17}, "structure": {"cell": {"a": 6.565}, "sites": [["Ag", "4a", 0, 0, 0], ["Ag", "4c", 0.25, 0.25, 0.25], ["Pd", "4b", 0.5, 0.5, 0.5], ["Sn", "4d", 0.75, 0.75, 0.75]], "relaxed_in": "r²SCAN", "starting_structure": "a calculated one from the Open Quantum Materials Database"}, "ground_state": {"method": "r²SCAN", "program": "dft", "energy_above_hull_meV_per_atom": 99, "magnetic_order": "none"}, "notes_on_the_results": {"notes": ["With the transitions between bands, the lowest plasmon lies at 2.15 eV, where the mean ε₁ rises through zero and ε₂, with the free electrons' part, is 2.4. With such a loss a zero counts only if its width is under a fifth of its energy, and this one's width is 0.15 eV, which depends on the assumed damping.", "Up to 8 eV, the mean ε₂ of the transitions between bands has local peaks of 85 at 0.5 eV, 13 at 2.8 eV and 6.6 at 5.6 eV. It is already over 1 at 0.3 eV, the lowest energy that is looked at, so no onset is given. It is over 1 at the plasmon, so no clear window, in which it would stay under 1, opens there.", "Between 0.5 and 5 eV, a small sphere of it in water absorbs with its most prominent peak at 2.03 eV, where its cross-section for each volume is 110 μm² per μm³ and ε is −3.6 + 2.0i. The sphere's plasmon needs ε₁ near −3.5 and a small ε₂."]}, "run_times": {"this_property": ["r²SCAN single point with independent-particle optics (4 atoms, 1,024 k-points, 63 bands, k·p interpolation between the k-points): 26 s on 4 vCPUs (Intel Xeon)."]}}